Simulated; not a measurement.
{"formula": "La3Ir4Si4", "space_group": "Immm", "property": "electric field gradients and quadrupole couplings", "method": {"name": "r²SCAN", "program": "dft", "known_error": "These runs use's own PAW data, which differ from the ground state's."}, "notes": ["The gradients are for atoms at rest. Vzz is the tensor's principal value of largest size. A coupling is the size of eQVzz/h, for the isotope's tabulated quadrupole moment Q (Stone, IAEA, INDC(NDS)-0833, 2021). A site's number counts its element's sites in the structure's order.", "Spin–orbit coupling is left out, which can move the gradients at and beside Ir. In our tests it moved some heavy elements' by next to nothing, and Bi's in Bi₂Se₃ by over half."], "caution": "Some of these results are doubtful; see the notes after them.", "values": {"sites": {"La1": {"Vzz_1e21_V_per_m2": -4.29, "asymmetry": 0.07, "isotope": "139La", "quadrupole_coupling_size_MHz": 21.4, "highest_NQR_line_MHz": 4.58}, "La2": {"Vzz_1e21_V_per_m2": -7.84, "asymmetry": 0.43, "isotope": "139La", "quadrupole_coupling_size_MHz": 39.1, "highest_NQR_line_MHz": 8.21}, "Ir1": {"Vzz_1e21_V_per_m2": 11.5, "asymmetry": 0.07, "Vzz_axis": "along c", "isotope": "191Ir", "quadrupole_coupling_size_MHz": 227, "highest_NQR_line_MHz": 113}, "Ir2": {"Vzz_1e21_V_per_m2": 45.0, "asymmetry": 0.22, "Vzz_axis": "along b", "isotope": "191Ir", "quadrupole_coupling_size_MHz": 888, "highest_NQR_line_MHz": 447}, "Si1": {"Vzz_1e21_V_per_m2": -1.58, "asymmetry": 0.28}, "Si2": {"Vzz_1e21_V_per_m2": -2.02, "asymmetry": 0.16}}}, "structure": {"cell": {"a": 4.14, "b": 4.207, "c": 24.754}, "sites": [["La", "2a", 0, 0, 0], ["La", "4j", 0.5, 0, 0.1442], ["Ir", "4i", 0, 0, 0.2494], ["Ir", "4j", 0.5, 0, 0.3995], ["Si", "4i", 0, 0, 0.4512], ["Si", "4j", 0.5, 0, 0.3006]], "relaxed_in": "r²SCAN", "starting_structure": "a calculated one, made by putting other elements into a structure from the Materials Project or the Crystallography Open Database and relaxing it with the learned potential PET-OMat"}, "ground_state": {"method": "r²SCAN", "program": "dft", "energy_above_hull_meV_per_atom": 31, "magnetic_order": "none"}, "notes_on_the_results": {"notes": ["By Löwdin's projections in the DFT code, Ir1's d orbitals hold 8.08 electrons, and dxy + dx²−y² − (dxz + dyz)/2 − dz² is −0.22, with z along the axis of Vzz; Ir2's d orbitals hold 8.15 electrons, and dxy + dx²−y² − (dxz + dyz)/2 − dz² is −0.17, with z along the axis of Vzz. These counts move charge from anions to cations, so they compare only between sites with like neighbours, and to about 0.03 electron. A positive imbalance makes Vzz more positive, but uneven p orbitals, which aren't counted, often outweigh it.", "The gradient at Ir1 and Ir2 is less sure than the known error says.", "At La1, La2, Si1 and Si2, a coarser mesh of k-points may change the gradient by up to a quarter, or by 0.04 × 10²¹ V/m² where it is small."]}, "run_times": {"this_property": ["r²SCAN single point with electric field gradients (11 atoms, 880 k-points): 98 s on 4 vCPUs (Intel Xeon).", "r²SCAN single point with electric field gradients on a coarser k-mesh as a check (11 atoms, 400 k-points): 50 s on 4 vCPUs (Intel Xeon).", "r²SCAN single point (11 atoms, 400 k-points): 40 s on 4 vCPUs (AMD EPYC).", "Together these used 13 vCPU-minutes."]}}